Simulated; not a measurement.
{"formula": "C8H10Br2MnN4O2", "space_group": "C2/c", "property": "magnetocrystalline anisotropy and orbital moments", "method": {"name": "r²SCAN with spin–orbit coupling, in the projected form, by second variation", "program": "dft", "known_error": "On insulators with first-row d³ or high-spin d⁵ ions in our tests, it missed the measured anisotropy by up to 0.35 meV per magnetic atom. On eight of those in the DFT code, second variation missed by up to 0.13 meV, which was half of that crystal's measured value, and gave the wrong sign for one with a tiny anisotropy. r²SCAN has no unique form for spins that can tilt. On 60 random magnets with small cells, in the DFT code but with older PAW data and coarser k-meshes, the spin–orbit part in its multicollinear form, which we trust less, differed from the projected form's by a median of 21%, and had the other sign for 6. In the projected form, second variation came within 10% of self-consistent runs for 56 of the 58 of those that had both."}, "notes": ["The anisotropy is for 0 K, and includes the dipolar energy. We haven't tested the orbital moments against measurements.", "The remaining notes are on the crystal's structure and ground state.", "Without a U, the gap in r²SCAN+rVV10 of a compound with moments on an open d shell can be several times too narrow.", "r²SCAN+rVV10 can choose the wrong magnetic order, or give one to a crystal that really has none."], "caution": "Some of these results are doubtful; see the notes after them.", "structure": {"cell": {"a": 17.732, "b": 8.111, "c": 10.029, "beta": 123.63}, "sites": [["Mn", "4e", 0, 0.2083, 0.25], ["C", "8f", 0.044, 0.0356, 0.0242], ["C", "8f", 0.1607, 0.209, 0.1869], ["C", "8f", 0.1618, 0.0445, 0.9936], ["C", "8f", 0.2051, 0.1594, 0.1155], ["O", "8f", 0.0779, 0.2575, 0.7104], ["N", "8f", 0.0807, 0.0167, 0.4469], ["N", "8f", 0.0805, 0.146, 0.143], ["H", "8f", 0.0742, 0.3382, 0.7781], ["H", "8f", 0.0806, 0.3246, 0.6327], ["H", "8f", 0.1892, 0.2994, 0.2826], ["H", "8f", 0.1924, -0.0006, 0.9324], ["H", "8f", 0.2286, 0.2924, 0.8453], ["Br", "8f", 0.1172, 0.4244, 0.4526]], "relaxed_in": "r²SCAN+rVV10", "starting_structure": "a measured one from the Crystallography Open Database"}, "values": {"anisotropy_constant_MJ_per_m3": 0.095, "anisotropy_energy_meV_per_magnetic_atom": 0.18, "easy_axis": "[−0.69 0 1]", "hard_axis": "[0.53 0 1]", "direction_is_clear_of_the_known_error": false, "orbital_moments_μB": {"spins along [−0.69 0 1]": {"Mn": 0.009}, "spins along b": {"Mn": 0.005}}}, "ground_state": {"method": "r²SCAN+rVV10", "program": "dft", "energy_above_hull_meV_per_atom": 198, "magnetic_order": "antiferromagnetic"}, "notes_on_the_results": {"notes": ["In the calculated order, spins are opposed in all of the Mn–Mn pairs at 6.05 Å and in all at 6.89 Å. The real crystal's pattern can be another.", "Spin–orbit coupling is added to the collinear state by second variation. In r²SCAN the spin moments within atomic spheres are Mn ±4.25 μB. Without spin–orbit coupling, and on a rough k-mesh, the gap is about 1.5 eV.", "The easiest direction comes out as [−0.69 0 1]. Spins along b cost 0.179 meV per magnetic atom more, and along [0.53 0 1], the hardest, 0.225. The barrier between the first two is K = 0.095 MJ/m³. In our tests on insulators semilocal functionals have missed by as much as this K, so which direction is easiest is in some doubt.", "In meV per magnetic atom, the energy along b less that along [−0.69 0 1] is made of +0.181 from spin–orbit coupling in second variation and −0.002 from the dipolar fields between the atoms (without a sample's shape). Half the change in each element's spin–orbit energy is Mn +0.109, C +0.000, O +0.000, N −0.001, H +0.000, Br +0.072. That splits what two elements cause together equally between them, and would add up to the first part if second order were exact.", "Orbital moments are means over a site's atoms, projected on orthogonalised (Löwdin) atomic orbitals, in second variation, and positive where parallel to the atom's spin.", "The dipolar part is summed over the spin density of the run without spin–orbit coupling. It leaves out each atom's field on itself, taking an atom to be all the points that lie nearest to it. With touching spheres as the atoms, it would be −0.006 meV per magnetic atom, in place of −0.002.", "In its projected form, r²SCAN sees the spin density only along the direction that is being tested, so a tilt of the spins away from that direction has no exchange field.", "The finest k-mesh has 216 points, with a smearing of 0.05 eV. The directions are compared by their free energies at that smearing. The PAW data and the cutoff, of 594 eV, are the defaults of the DFT code."]}, "run_times": {"this_property": ["r²SCAN single point (54 atoms, 3×3×3 k-mesh, spin-polarised): 38 s on 8 vCPUs (Intel Xeon).", "NumPy and SciPy, dipolar sum over the spin density: 52 s on 8 vCPUs (Intel Xeon).", "r²SCAN single point with force-theorem magnetic anisotropy, continued from the converged state (54 atoms, 3×3×3 k-mesh, 6×6×6 k-mesh for the non-self-consistent bands, spin-polarised): 5.4 min on 8 vCPUs (Intel Xeon).", "Together these used 55 vCPU-minutes."]}}